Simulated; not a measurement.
{"step": "Al(dmap)Cl2* → Al(dmap)Cl* + Cl*", "abbreviations": {"dmap": "1-dimethylamino-2-propoxide, C5H12NO"}, "face": "NiAl(110)", "about": "Part of a network of reactions for the thermal atomic layer deposition of NiAl on itself. The slab was cut from the crystal at rev-vdW-DF2's lattice (a = 2.881 Å), and is 6.2 Å thick, with its lowest 50% of atoms held and Al and Ni outermost. In rev-vdW-DF2 it had the lowest surface energy of 8 endings of 5 low-index faces that aren't polar, each in its smallest cell, at chemical potentials midway between those of the film's equilibria with its two neighbouring solids. In rev-vdW-DF2's tests of this slab with Cl, CO and an adatom, a finer k-mesh than the energies' moved an energy of adsorption by up to 0.02 eV (1.2%), a wider cell (where the site was the same) by 0.01 eV (1.1%), and more held layers by 0.04 eV (2.9%), where the percentages are of those energies' mean size.", "method": "Plane-wave PAW DFT in our DFT code. rev-vdW-DF2 made the structures and vibrations, from starts that learned potentials proposed, and r²SCAN+rVV10, optB88-vdW and RPBE are single points on those structures. optB88-vdW is close kin to rev-vdW-DF2, so their agreement shows little, and RPBE has no dispersion, so it binds large fragments too weakly. A star marks what is adsorbed. Each fragment is alone in its cell on a clean face, where a film that grows is crowded and rough. Energies are electronic, with no zero-point energy unless they say so. The slab is Al56Ni56, with its lowest 56 atoms held, in a cell of 1.64 nm² by 25 Å, with a dipole correction. Its k-mesh is 2×2 shifted for structures and 3×3 for energies, which are extrapolated from a Gaussian smearing of 0.2 eV. Each energy had a search for lower electronic states. rev-vdW-DF2's also tested for a magnet, and the other methods have spin only where it found one. Wavenumbers are with the slab held still, so by the reduced mass the stretch of a bond to one of its atoms is too low, by up to about half where that atom is much the lighter. Reactants and products are each at their lowest found, and apart, from runs that aren't among those timed here. Free molecules and solids were relaxed in rev-vdW-DF2 too, in cells and meshes of their own, and each method has one cutoff for them and the slab. Atoms count as bonded within 1.22 times the sum of their covalent radii plus 0.1 Å, and hollows of different stacking aren't told apart.", "search": "The learned potential PET-MAD began 18 scans and 40 guesses with the bonds half made, and refined the lowest, which it also tried at 24 other places. Another learned potential climbed from 32 copies of the lowest tops. DFT tried 4 of the lowest paths, and a lower one may exist. Moves between sites and conformers are taken to be faster than the step. One calculator jumped between all these structures, which is the likely cause of any warning on its trajectory's energy.", "known_errors": ["Against 15 barriers of small molecules on Ru, Rh, Ir and NiAl, derived from measurements (three are those of functionals that match molecular beams, one of them RPBE), the mean absolute error was 0.41 eV (46% of the mean size) in rev-vdW-DF2, 0.50 (55%) in r²SCAN+rVV10, 0.35 (39%) in optB88-vdW and 0.16 (18%) in RPBE. On average rev-vdW-DF2 put the 7 from the gas 0.56 eV (77%) too low, the 5 splittings on the surface 0.29 eV (31%) too low and the 3 recombinations 0.28 eV (22%) too high. In rev-vdW-DF2, 29 differences between them of over 0.2 eV (0.87 on average) were 58% off, and 86% had the right sign. So rev-vdW-DF2 missed our pass mark (0.2 eV and 25%, with differences under 50% off and 85% right in sign). RPBE met it. Trends between faces are barely tested. No measured case had a halogen, a precursor or a large ligand, or was on Mo or a silicide.", "In all 26 whole reactions that were checked against tabulated enthalpies (of metal halides, carbonyls and RuO₄), all four methods put the way from the gaseous precursor to the film too far uphill, by a mean 1.6 to 1.9 eV a molecule (47% to 57% of the mean size). Their spread doesn't show this error, and how it's shared among the steps is unknown.", "A random 162 steps were searched again on PET-MAD alone, about three times as hard and from another seed. In rev-vdW-DF2 its top was over 0.1 eV lower (about 14% of a typical barrier) in 24, and that much higher in 11. Only 10 of the lower ones were converged saddles that lead to the products, and those were at most 0.5 eV lower.", "As a test of the program alone, VASP made r²SCAN+rVV10 single points on the same structures for 1099 steps of smaller fragments without spin. Its barriers differed from our DFT code's by a mean 0.004 eV (0.6% of their mean size), and by at most 0.03."], "outcome": "The top is a saddle that was converged on DFT's forces, with a negative curvature along its mode. DFT relaxations from its two sides gave the structures before and after it. Those could stop at 0.05 eV/Å, so either may be a shelf and no true minimum.", "top_above_the_reactants_eV": {"rev-vdW-DF2": 0.04, "r²SCAN+rVV10": 0.0, "optB88-vdW": 0.06, "RPBE": 0.02, "range": "0.06 eV, of values near zero (0.06 eV without RPBE)"}, "top_above_the_free_molecule_eV": {"rev-vdW-DF2": -1.7, "r²SCAN+rVV10": -1.87, "optB88-vdW": -1.79, "RPBE": -0.13, "range": "1.74 eV, 127% of their mean size (0.17 eV without RPBE)", "signs": "agree"}, "rates": {"about": "By transition-state theory, at kT/h over the highest in free energy of the top and the two sides, with no tunnelling, diffusion or count of equivalent paths. Where two fragments meet, a constant is per site, and is to be multiplied by both coverages. The adsorbate's atoms vibrate harmonically on a rigid slab, with imaginary modes and those under 50 cm⁻¹ raised to that, which understates the entropy of what is loosely bound.", "°C": [200, 300, 400], "forward": {"rev-vdW-DF2_zero_point_change_to_the_top_eV": -0.01, "rev-vdW-DF2_prefactor_over_the_top_at_300_°C_per_s": "2.9e+12", "log10_rate_constant_per_s": {"rev-vdW-DF2": [11.2, 11.6, 11.9], "r²SCAN+rVV10": [12.5, 12.5, 12.5], "optB88-vdW": [10.5, 11.0, 11.4], "RPBE": [11.1, 11.5, 11.8], "range": [2.0, 1.5, 1.1], "range_without_RPBE": [2.0, 1.5, 1.1]}}, "backward": {"rev-vdW-DF2_zero_point_change_to_the_top_eV": 0.0, "rev-vdW-DF2_prefactor_over_the_top_at_300_°C_per_s": "3.1e+12", "log10_rate_constant_per_s": {"rev-vdW-DF2": [13.0, 13.1, 13.1], "r²SCAN+rVV10": [13.0, 12.9, 12.9], "optB88-vdW": [13.0, 13.1, 13.1], "RPBE": [13.0, 13.1, 13.1], "range": [0.0, 0.2, 0.2], "range_without_RPBE": [0.0, 0.2, 0.2]}}, "from_the_gas": {"about": "Of an ideal gas that is trapped at every collision, and then either leaves or takes this step, on 15 sites a nm².", "collisions_per_site_and_s_at_10_Pa": [5700.0, 5200.0, 4800.0], "log10_chance_per_collision": {"rev-vdW-DF2": [0.0, 0.0, 0.0], "r²SCAN+rVV10": [0.0, 0.0, 0.0], "optB88-vdW": [0.0, 0.0, 0.0], "RPBE": [-6.0, -5.7, -5.5], "range": [6.0, 5.7, 5.5], "range_without_RPBE": [0.0, 0.0, 0.0]}}}, "in_rev-vdW-DF2": {"apart": {"Al(dmap)Cl2*": "Al to 2 Al and 1 Ni; O to 1 Al; Cl to 1 Al", "Al(dmap)Cl*": "Al to 2 Al and 1 Ni; O to 1 Al", "Cl*": "Cl to 1 Al and 2 Ni"}, "along_the_path": {"before": {"eV_against_the_top_on_the_structures_mesh": -0.04, "parting_Al1–Cl21_Å": 2.7, "bonded": "Al to 2 Al and 1 Ni; O to 1 Al; Cl to 1 Al"}, "top": {"eV_against_the_top_on_the_structures_mesh": 0.0, "parting_Al1–Cl21_Å": 3.9, "bonded": "Al to 2 Al and 1 Ni; O to 1 Al; Cl to 1 Al"}, "after": {"eV_against_the_top_on_the_structures_mesh": 0.0, "parting_Al1–Cl21_Å": 4.1, "bonded": "Al to 2 Al and 1 Ni; O to 1 Al; Cl to 1 Al and 1 Ni"}}, "at_the_top": {"bonds_to_the_slab_Å": {"Al1–Ni(s)": [2.32], "Al1–Al(s)": [2.88, 3.08], "O8–Al(s)": [1.93], "Cl21–Al(s)": [2.27]}, "own_bonds_Å": {"C2–C6": 1.52, "Al1–O8": 1.85, "C6–O8": 1.45, "C6–C9": 1.53, "Al1–N12": 2.09, "C9–N12": 1.5, "N12–C13": 1.49, "N12–C17": 1.49, "Al1–Cl22": 2.18}, "bader_charge_e": -0.42, "bader_charges_e": {"Al1": 2.13, "C2": 0.02, "C6": 0.46, "O8": -1.43, "C9": 0.27, "N12": -1.12, "C13": 0.28, "C17": 0.27, "Cl21": -0.78, "Cl22": -0.83}, "work_function_eV": {"clean": 4.87, "with_it": 3.9}, "d_band_centre_of_the_bonded_atoms_when_clean_eV": -1.54, "largest_move_of_a_slab_atom_Å": 0.21, "wavenumbers_cm-1": "25 32 41 44 55 76 99 106 143 155 185 197 231 234 243 260 273 300 325 355 399 417 451 487 501 535 617 818 840 908 921 969 999 1044 1069 1084 1114 1166 1169 1222 1260 1297 1323 1354 1361 1391 1414 1427 1428 1433 1442 1444 1453 1458 2888 2916 2931 2936 2939 2991 2994 3008 3015 3023 3025 3067", "structure_Å": "Al1 0.00 0.00 2.05; C2 0.52 -3.66 3.66; H3 -0.52 -3.52 3.97; H4 0.55 -4.40 2.84; H5 1.10 -4.06 4.50; C6 1.11 -2.35 3.18; H7 2.14 -2.52 2.81; O8 0.34 -1.81 2.08; C9 1.09 -1.27 4.26; H10 0.10 -1.26 4.74; H11 1.85 -1.47 5.04; N12 1.32 0.09 3.68; C13 1.00 1.14 4.68; H14 1.13 2.12 4.22; H15 1.69 1.04 5.54; H16 -0.03 1.03 5.01; C17 2.74 0.24 3.28; H18 3.38 0.19 4.17; H19 2.88 1.22 2.78; H20 3.04 -0.55 2.58; Cl21 0.47 3.88 2.13; Cl22 -1.83 0.48 3.15; Al(s) 0.52 -2.12 0.18; Al(s) -1.89 1.28 -0.02; Ni(s) 0.46 0.45 -0.18; Al(s) 0.51 2.88 0.09"}}, "notes": ["Whatever has over nine atoms other than H is in a wider cell than the rest. Each energy is taken against its own cell's clean slab.", "No barrier was sought between the gas and its adsorbed state.", "In rev-vdW-DF2, r²SCAN+rVV10, optB88-vdW, RPBE the top lies below the reactants or the products, so the barrier is only the rise to the higher of those."], "doubts": ["Some of these results are doubtful; see the notes after them."], "notes_on_the_results": {"doubts": ["On a rigid slab the saddle has no imaginary mode, so its lowest one is left out of the rates."]}, "run_times": ["a search for a fragment's poses with the learned potential PET-MAD (134 atoms): 1,229 s on 16 vCPUs (AMD EPYC).", "a search for a step's saddles with the learned potential PET-MAD (134 atoms): 1,001 s on 16 vCPUs (AMD EPYC).", "rev-vdW-DF2 search for a saddle and its ends in our DFT code, with the learned potential PET-MAD choosing the steps, 2 runs (134 atoms): 840 to 2,086 s each on 16 vCPUs (AMD EPYC).", "rev-vdW-DF2 relaxation of a slab in our DFT code (112 atoms): 39 s on 16 vCPUs (AMD EPYC).", "rev-vdW-DF2 single point on a slab in our DFT code, with a search for lower electronic states, 3 runs (112 to 134 atoms): 30 to 702 s each on 16 vCPUs (AMD EPYC).", "r²SCAN+rVV10 single point on a slab in our DFT code, with a search for lower electronic states, 2 runs (112 to 134 atoms): 181 to 363 s each on 16 vCPUs (AMD EPYC).", "optB88-vdW single point on a slab in our DFT code, with a search for lower electronic states, 2 runs (112 to 134 atoms): 49 to 129 s each on 16 vCPUs (AMD EPYC).", "RPBE single point on a slab in our DFT code, with a search for lower electronic states, 2 runs (112 to 134 atoms): 39 to 93 s each on 16 vCPUs (AMD EPYC).", "searches for saddles and their ends with a learned potential, and not DFT (134 atoms): 28 s on one shared H100.", "rev-vdW-DF2 force constants of an adsorbate by finite differences in our DFT code, 4 runs (134 atoms): 1,058 to 1,508 s each on 16 vCPUs (AMD EPYC)."]}